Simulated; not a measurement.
{"material": "amorphous Hf₄₂Zr₃₉Al₁₉ oxide", "family": "amorphous high-κ oxides", "design": {"base": "Hf", "second": "Al", "second_percent": 19, "third": "Zr", "third_percent": 39, "fourth": null, "fourth_percent": 0, "nitrogen": 0}, "nominal_atomic_percent": {"Al": 6.54, "Hf": 14.46, "O": 65.58, "Zr": 13.43}, "method": "One cell of this glass, which learned potentials quenched from the melt and DFT then relaxed. One cell's values scatter about the glass's. Springs kept the hot anions from pairing. So fast a quench leaves more disorder than a real glass has, and the composition may really crystallise or unmix. VASP then calculated the cells in r²SCAN+rVV10 at one k-point, without spin. A cell counts as relaxed if no force is over 0.15 eV/Å. A learned potential proposes how the ions follow a strain or a field, and directions in which it slides are pinned. That can leave one cell's modulus a fifth too high. The moduli are Voigt's averages, an upper bound. Neighbours are counted within 1.32 times the cation's usual distance to its three nearest anions, and their means are over the cations. The mean bond length averages each kind of bond's median. The formation energy is from the elements' crystals and molecules, whose runs had their own cutoff and k-meshes, with no correction. The electrons' responses are plain r²SCAN's. The spectrum is of independent electrons on a finer mesh, with the empty bands raised by HSE06's shift. Tauc's line is fitted where α is 30,000 to 200,000 per cm, and no gap is given where it ends well below the cells' lowest transitions. The index is at 633 nm, from ε∞ in a finite field, with that spectrum's dispersion.", "check_against_measurements": {"summary": "Against measurements on dense films and bulk glasses of oxides and oxynitrides, this method's mean error, and its root-mean-square error in a change, were: density 1% low and 5% (45 cases); Young's modulus 18% low and 21% (29 cases); index 1% high and 3% (34 cases); dielectric constant κ 3% low and 37% (76 cases); Tauc gap 13% low and 23% (31 cases, and 1 with no value). Over amorphous materials of all sorts, they were 1% high and 2% for 50 bond lengths, and 1% high and 13% for 53 coordination numbers. No formation energy or thermal conductivity was compared.", "properties": {"density": {"bar": "met", "least_change_taken_as_resolved": "12%"}, "Young's modulus": {"bar": "missed, with an error in a change of 21% (23% among films), against a bar of 11% and 64% for predicting no change", "least_change_taken_as_resolved": "26%"}, "refractive index": {"bar": "missed, with an error in a change of 4.1% among films, against a bar of 3.5% and 19% for predicting no change", "least_change_taken_as_resolved": "7%"}, "dielectric constant κ": {"bar": "missed, with an error in a change of 37% (45% among films), against a bar of 15% and 90% for predicting no change", "least_change_taken_as_resolved": "57%"}, "Tauc gap": {"bar": "missed, with an error in a change of 23%, against a bar of 9% and 39% for predicting no change", "least_change_taken_as_resolved": "26%"}, "mean bond length": {"bar": "missed, with an error in a change of 2.7% among films, against a bar of 2% and 22% for predicting no change", "least_change_taken_as_resolved": "4%"}, "mean coordination number": {"bar": "missed, with an error in a change of 13% (15% among films), against a bar of 10% and 69% for predicting no change", "least_change_taken_as_resolved": "17%"}}}, "known_limit": "In the comparison with measurements, five of nine films with much La or Zr had a calculated κ of 1.6 to 1.8 times the measured one, though two of LaLuO₃ had a third too little. So a rise in κ that comes from adding either may not be real.", "atoms_in_the_cell": {"Al": 6, "Hf": 15, "O": 67, "Zr": 14}, "density_g_per_cm3": 6.907, "youngs_modulus_gpa": 140.895, "mean_coordination": 5.943, "mean_bond_length_angstrom": 2.071, "formation_energy_ev_per_atom": -3.602, "bulk_modulus_gpa": 124.268, "shear_modulus_gpa": 53.734, "failures": [], "structure_from_the_learned_potential": {"cubic_cell_side_angstrom": 10.776, "positions_angstrom": {"Al": [[3.695, 5.166, 3.748], [9.014, 7.917, 3.949], [3.076, 1.81, 10.747], [5.419, 5.434, 1.017], [4.325, 6.571, 6.364], [8.99, 5.997, 5.923]], "Hf": [[5.526, 2.846, 3.443], [1.042, 5.795, 5.463], [9.768, 9.219, 8.793], [4.477, 7.085, 9.34], [8.088, 0.248, 0.133], [5.962, 6.974, 3.882], [0.428, 9.488, 5.641], [7.19, 3.361, 6.623], [3.894, 3.578, 6.668], [2.196, 4.698, 9.926], [8.375, 3.953, 1.4], [10.066, 2.647, 5.527], [9.469, 5.279, 8.803], [6.874, 7.975, 7.14], [1.851, 8.231, 8.2]], "O": [[5.55, 3.418, 7.856], [4.039, 5.399, 10.584], [2.068, 3.106, 0.587], [6.392, 0.829, 3.462], [6.256, 8.791, 2.981], [5.806, 7.093, 0.108], [3.617, 7.969, 7.301], [4.094, 1.582, 2.65], [9.714, 0.428, 9.72], [8.188, 1.709, 6.31], [6.709, 6.255, 2.181], [6.495, 4.197, 0.363], [5.667, 2.721, 5.431], [0.456, 4.003, 4.603], [3.446, 8.82, 9.859], [8.172, 6.385, 7.475], [8.351, 9.132, 7.481], [1.132, 5.462, 0.832], [0.789, 0.872, 5.181], [2.899, 5.448, 6.25], [8.971, 7.764, 2.2], [5.077, 5.426, 5.058], [4.016, 6.944, 3.306], [10.149, 6.829, 4.747], [8.574, 4.295, 5.536], [1.047, 8.043, 1.386], [8.778, 5.47, 10.765], [0.887, 9.614, 3.549], [9.198, 9.557, 4.629], [10.254, 7.116, 9.569], [3.813, 10.509, 4.461], [4.666, 2.094, 10.132], [9.872, 5.127, 2.321], [1.935, 5.653, 3.451], [0.161, 8.094, 7.191], [3.645, 0.201, 0.494], [3.327, 9.164, 2.129], [2.936, 1.862, 6.32], [6.766, 0.775, 9.36], [0.13, 2.478, 7.285], [2.376, 6.493, 8.998], [7.292, 3.478, 2.948], [3.435, 3.47, 4.409], [0.96, 9.408, 9.525], [4.673, 4.506, 2.411], [10.194, 2.78, 1.44], [5.294, 7.939, 5.644], [5.414, 6.247, 7.745], [8.065, 3.763, 8.452], [0.81, 0.414, 0.985], [10.552, 10.566, 7.294], [0.122, 3.968, 9.573], [9.281, 1.528, 4.046], [5.804, 8.74, 8.68], [1.805, 1.328, 9.508], [1.779, 7.763, 5.128], [10.489, 5.389, 6.936], [8.18, 2.318, 0.12], [4.198, 0.185, 7.915], [2.853, 3.697, 8.346], [2.148, 9.904, 6.749], [8.402, 8.985, 10.454], [8.916, 10.739, 1.9], [6.195, 10.082, 0.775], [7.735, 7.134, 4.995], [6.356, 10.124, 6.048], [1.288, 2.056, 2.978]], "Zr": [[1.428, 1.031, 7.508], [0.837, 4.04, 2.374], [10.592, 0.49, 2.849], [10.28, 6.667, 0.857], [5.019, 10.513, 9.609], [2.017, 9.638, 0.479], [6.453, 2.849, 9.657], [7.701, 0.271, 4.897], [4.317, 9.789, 6.304], [2.674, 1.526, 4.295], [7.152, 8.162, 1.161], [4.879, 10.474, 2.439], [2.16, 7.877, 3.143], [0.031, 2.039, 10.415]]}}, "structure_relaxed_by_dft": {"cubic_cell_side_angstrom": 10.765, "positions_angstrom": {"Al": [[3.691, 5.159, 3.745], [9.014, 7.915, 3.941], [3.075, 1.809, 10.747], [5.411, 5.435, 1.013], [4.336, 6.548, 6.357], [8.995, 6.005, 5.921]], "Hf": [[5.509, 2.838, 3.443], [1.051, 5.79, 5.465], [9.753, 9.229, 8.78], [4.47, 7.072, 9.318], [8.069, 0.261, 0.129], [5.972, 6.952, 3.871], [0.429, 9.474, 5.638], [7.175, 3.382, 6.61], [3.888, 3.554, 6.661], [2.19, 4.691, 9.915], [8.353, 3.979, 1.408], [10.054, 2.642, 5.536], [9.453, 5.286, 8.797], [6.87, 7.977, 7.122], [1.845, 8.219, 8.197]], "O": [[5.534, 3.403, 7.85], [4.028, 5.391, 10.576], [2.052, 3.094, 0.593], [6.376, 0.833, 3.466], [6.253, 8.772, 2.976], [5.781, 7.094, 0.116], [3.627, 7.938, 7.306], [4.076, 1.577, 2.635], [9.7, 0.439, 9.713], [8.178, 1.728, 6.306], [6.728, 6.226, 2.171], [6.494, 4.211, 0.354], [5.655, 2.71, 5.432], [0.457, 4.001, 4.604], [3.427, 8.801, 9.837], [8.171, 6.392, 7.467], [8.35, 9.134, 7.451], [1.132, 5.456, 0.831], [0.779, 0.862, 5.181], [2.909, 5.431, 6.241], [8.965, 7.766, 2.196], [5.093, 5.404, 5.055], [4.025, 6.93, 3.308], [10.158, 6.842, 4.748], [8.571, 4.31, 5.529], [1.05, 8.035, 1.385], [8.767, 5.484, 10.747], [0.899, 9.606, 3.543], [9.199, 9.555, 4.617], [10.26, 7.113, 9.551], [3.796, 10.479, 4.449], [4.667, 2.093, 10.145], [9.853, 5.144, 2.327], [1.935, 5.656, 3.454], [0.151, 8.093, 7.183], [3.634, 0.191, 0.487], [3.333, 9.143, 2.119], [2.936, 1.838, 6.298], [6.759, 0.775, 9.339], [0.136, 2.469, 7.297], [2.373, 6.463, 8.971], [7.279, 3.464, 2.952], [3.433, 3.465, 4.401], [0.946, 9.403, 9.517], [4.668, 4.503, 2.404], [10.167, 2.805, 1.435], [5.287, 7.919, 5.628], [5.425, 6.23, 7.736], [8.052, 3.768, 8.438], [0.791, 0.413, 0.993], [10.546, 10.563, 7.285], [0.125, 3.98, 9.555], [9.267, 1.53, 4.051], [5.803, 8.726, 8.672], [1.802, 1.317, 9.518], [1.801, 7.761, 5.14], [10.485, 5.385, 6.929], [8.155, 2.32, 0.138], [4.201, 0.174, 7.902], [2.838, 3.663, 8.337], [2.15, 9.877, 6.755], [8.392, 8.978, 10.431], [8.884, 10.722, 1.902], [6.19, 10.074, 0.768], [7.739, 7.13, 4.99], [6.348, 10.091, 6.029], [1.26, 2.058, 2.982]], "Zr": [[1.444, 1.025, 7.51], [0.826, 4.037, 2.376], [10.563, 0.474, 2.848], [10.278, 6.675, 0.853], [5.016, 10.5, 9.601], [2.005, 9.633, 0.471], [6.448, 2.852, 9.645], [7.694, 0.279, 4.895], [4.301, 9.753, 6.289], [2.656, 1.515, 4.279], [7.152, 8.152, 1.147], [4.873, 10.452, 2.436], [2.167, 7.868, 3.144], [0.021, 2.052, 10.402]]}}, "run_times": ["melt and quench on the learned potential PET-MAD-S 1.6 (with VASP's single points, to correct its pressure), 6 runs (96 to 102 atoms): 10,395 to 15,599 s each on 4 vCPUs (AMD EPYC).", "r²SCAN+rVV10 relaxation in VASP, 6 runs (96 to 102 atoms): 189 to 1,071 s each on 16 vCPUs (AMD EPYC, Intel Xeon).", "r²SCAN response to a field in VASP, 4 runs (96 to 101 atoms): 1,032 to 1,903 s each on 16 vCPUs (AMD EPYC, Intel Xeon).", "r²SCAN+rVV10 force constants in VASP, 4 runs (96 to 101 atoms): 562 to 806 s each on 16 vCPUs (AMD EPYC, Intel Xeon).", "r²SCAN+rVV10 elastic constants in VASP, 5 runs (96 to 102 atoms): 687 to 1,402 s each on 16 vCPUs (AMD EPYC, Intel Xeon).", "HSE06 levels in VASP, 4 runs (96 to 101 atoms): 152 to 308 s each on 16 vCPUs (AMD EPYC, Intel Xeon).", "r²SCAN optical spectrum in VASP, 4 runs (96 to 101 atoms): 414 to 684 s each on 16 vCPUs (AMD EPYC, Intel Xeon).", "r²SCAN+rVV10 elastic constants in VASP, with no result: 1,308 s on 16 vCPUs (AMD EPYC)."]}